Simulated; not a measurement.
{"property": "capture of carriers at a defect's level", "host": "zinc-blende GaAs", "formula": "GaAs", "space_group": "F-43m", "defect": "Te on a site of As next to an interstitial H", "symbol": "Te_As–H_i", "level": "(+2/+1)", "series": ["Capture at the levels of Te_As–H_i in zinc-blende GaAs", "Capture at the (+2/+1) level of Te_As in zinc-blende GaAs, alone and with a neighbouring defect", "Capture at the (+2/+1) level of H_i in zinc-blende GaAs, alone and with a neighbouring defect"], "method": "Every value is calculated by DFT, and not measured, in our plane-wave PAW DFT code. Each is under its method's name: the screened hybrid HSE06; DD-r²SCAN, which is r²SCAN with a share of 1/ε∞ = 0.086 of unscreened exact exchange; the middle-range hybrid HISS; or plain r²SCAN, whose gap is too narrow. The cell has 216 sites, on r²SCAN's lattice, with one mean-value k-point and smooth cutoffs centred on 480 eV (HSE06 and HISS) and 510 eV (DD-r²SCAN and r²SCAN). The defect's runs and the band edges take large frozen cores for As. Each charge's start came from a search of many sites, shapes and spins in r²SCAN and HSE06, on an earlier build. HSE06 relaxed those starts. To find two states that a downhill path joins, one charge's structure is then given the other charge and relaxed. Each method relaxed both states at those spins, and followed each along the line through the minima, with closed shells kept unpolarised. Lower electronic states were searched for at both minima's structures, and not at the other points. The points take a looser SCF tolerance than the default, which moved a test's energy by under 0.2 meV. Where the carrier leaves its orbital on the defect, the difference of the two curves is extended as a straight line. Levels have Kumagai and Oba's correction (Phys. Rev. B 89, 195205), and count from that method's own band edges. The ions beyond the cell are added, as a second vibration that a point charge displaces, to the relaxation energies, Huang–Rhys factors, light, barriers and cross-sections. Cross-sections follow Alkauskas, Yan and Van de Walle (Phys. Rev. B 90, 075202), on each method's anharmonic curves. All take HSE06's electron–phonon coupling with the bands within 26 meV of the edge, uncorrected for the cell's charge, and a point charge's Sommerfeld factor at HSE06's harmonic mean mass. That analysis is by our own code. There is no spin–orbit coupling, dispersion term, vibrational entropy or narrowing of the gap by vibrations.", "lab_check": {"result": "This kind missed most of the marks that were set before it was compared with measurements. Only its levels passed. The figures are HSE06's, mostly for Si, Ge and GaN, and no gate oxide or silicon nitride was checked.", "levels": "Passed in HSE06 and DD-r²SCAN, and missed in the other two. 55 of 57 were found, and missed by 0.13 eV on average (10% of the gap), and by up to 0.67. DD-r²SCAN's missed by 0.13, HISS's by 0.18 and r²SCAN's by 0.28. Differences within a host missed by 0.14 eV, which is 90% of their mean size, though those over 0.2 eV had the right sign in 93% of pairs. The only three in oxides (Ga₂O₃ and ZnO) were all about 0.4 eV too shallow (34 to 71% of their depth). HSE06's gaps of GaN and AlN are 8% too narrow, and the other hybrids' 5 to 16% too wide. Oxides' gaps may be further off.", "relaxation_energies": "Missed. 20 were too large by 0.17 eV on average (53% of the measured mean), as an offset and not a factor, and the other hybrids' were larger still. In GaN about 0.07 eV of that comes from how the measured ones are defined. Changes within a host were good to 28%, and those over 0.1 eV had the right sign in 96% of pairs. Ten phonon energies were 37% too low, largely as they leave out the ions beyond the cell.", "light": "Missed. All 16 energies were too low, by 0.45 eV on average (17%; DD-r²SCAN's missed by 12% and HISS's by 11%) and by up to 1.3 in ZnO, though changes over 0.2 eV within a host all had the right sign. Ten widths in GaN were within 11% on average, but their order was unreliable.", "cross_sections": "Missed badly. 30 of 44 got a value. The 16 that release under three times their relaxation energy were off by a median factor of 10, and by up to 10⁵. The other 14 were off by a median factor of about 6,000, and by up to 10¹⁰ or more, nearly all too low, as were all 7 at attractive centres.", "barriers": "Missed. The cross-sections' own had a value for only 11, which missed by 0.02 eV on average, or as much as their size. Of the 16 classical barriers on the curves, 8 were under 0.1 eV, and the rest were 0.12 to 2.3 eV. So a high barrier or a small cross-section here doesn't show that the real capture is slow."}, "known_error": "A random sample, of 69 levels of 25 defects, was repeated in HSE06 in a cell about twice as large, at one k-point. In gaps over 2 eV the levels moved by 0.3% of the gap on average, the relaxation energies by 1.5% of their mean and the barriers by 5% of theirs. In narrower gaps those were 1.3%, 7% and 27%, the last mostly in a few cases. Cross-sections typically moved under twofold, but at worst by over 10⁵ (in Ge). By the later, fuller set of those repeats, about one in nine distances between the minima, and one in seven Huang–Rhys factors, moved by 10% or more. Searching 26 crossings in all coordinates changed their barriers by about 20% of their mean, and lowered 5 by over 0.1 eV. In a small cell, VASP's HSE06 repeated 172 sums of the two relaxation energies to 0.3% of their mean in the wider gaps, and to 0.5% in the narrower. In one more it ended in another electronic state, and was 55% higher. A barrier that rests on an extended curve is rough. Searching 61 defects again, with three times the random moves, found a lower state at 7 of their 183 stable charges (4%).", "definitions": "Q is the mass-weighted distance along the straight line from the higher charge's minimum (x = 0) to the lower's (x = 1). A charge's relaxation energy is its energy at the other's structure above its own minimum. Its phonon energy is from the cell's curvature along Q about that minimum, and its Huang–Rhys factor counts the phonons in its relaxation. A barrier on the curves is the least classical energy at which the two states meet, with the carrier at its band's edge. Tunnelling or a crossing off the line can make a real activation energy far lower, and a repulsive centre's field adds to it. Marcus's is (released − λ)²/4λ, for the mean relaxation energy λ, where the two are within twofold. A capture is inverted if it releases more than the final charge's relaxation energy. Light's energies are vertical ones, between the level and that band's edge. They're given where they lie in the gap and both charges keep the carrier on the defect, and don't show that it glows. A width is at half height, for a Gaussian. It takes one vibration along the line for all those in the cell, and so is narrower than they would give wherever soft and stiff ones both take part. A cross-section is for direct capture by many phonons alone, into one final structure, and is the coefficient over √(3kT/m), with the density-of-states mass. It leaves out capture through excited or hydrogen-like states, other vibrations, Auger capture and light, so a real one can be far larger. The carrier is taken to be in its band, though many oxides trap holes by themselves. A host's atom between the sites, with an empty site beside it, has sometimes just swung aside by about 1 Å, with its bonds whole. A small v is a vacancy.", "notes_with_values_in_HSE06_unless_they_name_another_method": ["Some of these results are doubtful; see the notes after them."], "band_gap_eV": {"HSE06": 1.35, "DD-r²SCAN": 1.35, "HISS": 1.72, "r²SCAN": 0.96}, "level_above_valence_band_eV": {"HSE06": 1.01, "DD-r²SCAN": 0.95, "HISS": 1.19, "r²SCAN": 0.74}, "distance_between_the_minima_u½Å": {"HSE06": 3.15, "DD-r²SCAN": 3.01, "HISS": 3.03, "r²SCAN": 2.95}, "longest_move_of_an_atom_Å": {"HSE06": 0.22, "DD-r²SCAN": 0.21, "HISS": 0.21, "r²SCAN": 0.2}, "part_of_each_relaxation_energy_from_ions_beyond_the_cell_eV": 0.01, "states": [{"charge": 2, "net_spin_μB": 0, "structure_in_HSE06": "One Te lies on a 4-fold site of As, with 4 Ga at 2.63 to 2.71 Å and 1 H at 3.11 Å. One H lies between the sites, with 1 As at 1.54 Å and 1 Ga at 1.86 Å. Those two atoms are 3.11 Å apart. Of the host's other atoms, these have drawn apart: Ga–As from 2.45 to 3.36 Å.", "relaxation_energy_eV": {"HSE06": 0.37, "DD-r²SCAN": 0.36, "HISS": 0.44, "r²SCAN": 0.32}, "phonon_energy_meV": {"HSE06": 18, "DD-r²SCAN": 19, "HISS": 22, "r²SCAN": 18}, "Huang_Rhys_factor": {"HSE06": 20.0, "DD-r²SCAN": 19.0, "HISS": 20.0, "r²SCAN": 17.0}}, {"charge": 1, "net_spin_μB": 1, "structure_in_HSE06": "One Te lies on a 4-fold site of As, with 4 Ga at 2.66 to 2.68 Å and 1 H at 3.25 Å. One H lies between the sites, with 1 Ga at 1.65 Å and 1 As at 1.72 Å. Those two atoms are 3.25 Å apart. Of the host's other atoms, these have drawn apart: Ga–As from 2.45 to 3.37 Å.", "relaxation_is_a_rough_one_from_an_extended_curve_in": "r²SCAN", "relaxation_energy_eV": {"HSE06": 0.29, "DD-r²SCAN": 0.28, "HISS": 0.33, "r²SCAN": 0.25}, "phonon_energy_meV": {"HSE06": 16, "DD-r²SCAN": 16, "HISS": 18, "r²SCAN": 16}, "Huang_Rhys_factor": {"HSE06": 17.0, "DD-r²SCAN": 17.0, "HISS": 18.0, "r²SCAN": 15.0}}], "electron_capture": {"reaction": "Te_As–H_i(+2) + e⁻ → Te_As–H_i(+1)", "centre": "attractive", "energy_released_eV": {"HSE06": 0.34, "DD-r²SCAN": 0.4, "HISS": 0.53, "r²SCAN": 0.22}, "barrier_rests_on_an_extended_curve_in": "HSE06, DD-r²SCAN, HISS and r²SCAN", "barrier_on_the_curves_eV": {"HSE06": 0.0, "DD-r²SCAN": 0.02, "HISS": 0.06, "r²SCAN": 0.0}, "Marcus's_barrier_eV": {"HSE06": 0.0, "DD-r²SCAN": 0.0, "HISS": 0.01, "r²SCAN": 0.0}, "emitted_light_eV": {"HSE06": 0.05, "DD-r²SCAN": 0.12, "HISS": 0.21}, "its_width_at_0_K_eV": {"HISS": 0.16}, "absorbed_light_that_frees_the_carrier_eV": {"HSE06": 0.71, "DD-r²SCAN": 0.76, "HISS": 0.98, "r²SCAN": 0.54}, "direct_multiphonon_cross_section_at_300_K_cm²": {"HSE06": 1.9e-13, "DD-r²SCAN": 1.1e-13, "HISS": 3.3e-14, "r²SCAN": 1.4e-13}, "its_range_among_the_hybrids_in_decades": 0.8, "in_HSE06": {"coupling_eV_per_u½Å": 0.028, "coupling_taken_at": "Te_As–H_i(+1)", "Sommerfeld_factor_at_300_K": 5.9, "coefficient_at_300_K_cm³_per_s": 9e-06, "cross_section_cm²": {"150 K": 4.3e-13, "450 K": 1.1e-13}, "its_activation_energy_near_300_K_eV": -0.03}}, "hole_capture": {"reaction": "Te_As–H_i(+1) + h⁺ → Te_As–H_i(+2)", "centre": "repulsive", "energy_released_eV": {"HSE06": 1.01, "DD-r²SCAN": 0.95, "HISS": 1.19, "r²SCAN": 0.74}, "barrier_on_the_curves_eV": {"HSE06": 0.34, "DD-r²SCAN": 0.28, "HISS": 0.4, "r²SCAN": 0.15}, "Marcus's_barrier_eV": {"HSE06": 0.36, "DD-r²SCAN": 0.3, "HISS": 0.42, "r²SCAN": 0.18}, "emitted_light_eV": {"HSE06": 0.64, "DD-r²SCAN": 0.58, "HISS": 0.74, "r²SCAN": 0.42}, "its_width_at_0_K_eV": {"HSE06": 0.19, "DD-r²SCAN": 0.19, "HISS": 0.22, "r²SCAN": 0.18}, "absorbed_light_that_frees_the_carrier_eV": {"HSE06": 1.3, "DD-r²SCAN": 1.23, "HISS": 1.51}, "direct_multiphonon_cross_section_at_300_K_cm²": {"HSE06": 6.3e-22, "DD-r²SCAN": 3.7e-21, "HISS": 1.2e-22, "r²SCAN": 1.6e-19}, "its_range_among_the_hybrids_in_decades": 1.5, "in_HSE06": {"coupling_eV_per_u½Å": 0.001, "coupling_taken_at": "Te_As–H_i(+2)", "Sommerfeld_factor_at_300_K": 0.13, "coefficient_at_300_K_cm³_per_s": 9.6e-15, "cross_section_cm²": {"150 K": 1.5e-24, "450 K": 1.3e-20}, "its_activation_energy_near_300_K_eV": 0.21}}, "agreement_between_methods": {"the_level_lies": {"in the gap's upper half": "HSE06, DD-r²SCAN, HISS and r²SCAN"}, "the_lower_barrier_on_the_curves_is": {"the electron's": "HSE06, DD-r²SCAN, HISS and r²SCAN"}, "the_electron's_capture_is": {"inverted": "HSE06, DD-r²SCAN and HISS", "not inverted": "r²SCAN"}, "the_hole's_capture_is": {"inverted": "HSE06, DD-r²SCAN, HISS and r²SCAN"}, "range_of_λ_among_the_hybrids_as_percent_of_its_mean": 18}, "atoms_in_HSE06": {"orbital_that_takes_the_carrier": "By Löwdin's projections at x = 0.5 and one k-point, which can make like atoms differ, it has 31% on As1 (mostly p) and 27% on Ga1 (mostly p), and 8% on the half of the atoms that is furthest from the defect.", "bonds_and_near_distances_that_change_most_Å_from_+2_to_+1": ["Ga1–H1 1.856 → 1.654", "As1–H1 1.537 → 1.721", "Ga5–As1 2.473 → 2.420", "Ga7–As1 2.479 → 2.428", "Ga6–As1 2.472 → 2.424", "Ga8–As2 2.476 → 2.436"], "columns": "atom | place at x = 0, in Å from the defect's middle | move to x = 1, in Å | moments at x = 0 and 1, in μB | Bader charges likewise", "nearest_atoms": ["H1 | -0.29 1.08 1.08 | -0.10 0.06 0.10 | 0.00 0.04 | -0.34 -0.29", "Te1 | 0.29 -1.08 -1.08 | -0.03 -0.01 -0.02 | 0.00 0.04 | -0.59 -0.60", "As1 | 0.50 2.01 2.02 | 0.13 0.13 0.12 | 0.00 0.35 | -0.29 -0.53", "Ga1 | -1.64 0.18 0.18 | 0.13 0.11 0.13 | 0.00 0.18 | 0.79 0.76", "Ga2 | -1.29 -2.62 -2.62 | 0.01 0.00 0.00 | 0.00 0.01 | 0.79 0.80", "Ga3 | 1.83 -2.61 0.53 | -0.02 0.02 -0.03 | 0.00 0.00 | 0.80 0.80", "Ga4 | 1.83 0.53 -2.61 | -0.02 -0.02 0.02 | 0.00 0.00 | 0.80 0.80", "Ga5 | 1.78 3.31 0.34 | 0.01 0.01 0.02 | 0.00 0.02 | 0.81 0.82", "Ga6 | 1.78 0.33 3.31 | 0.01 0.03 0.01 | 0.00 0.01 | 0.82 0.82", "Ga7 | -1.20 3.29 3.29 | 0.05 0.02 0.02 | 0.00 0.01 | 0.81 0.82", "As2 | -2.66 -1.13 1.87 | -0.03 -0.02 -0.05 | 0.00 0.04 | -0.78 -0.81", "Ga8 | -4.05 -2.51 0.36 | -0.01 -0.01 0.00 | 0.00 0.01 | 0.81 0.82"]}, "curves_in_HSE06": {"columns": "x | Q in u½Å | the cell's energy in eV above its own minimum, of Te_As–H_i(+2) | of Te_As–H_i(+1). Brackets mark a point that the curve leaves out, as one charge's electrons are changing their state there or before it, and a dash one that wasn't obtained.", "points": ["-2.25 | -7.09 | 2.599 | –", "-1.69 | -5.35 | 1.416 | –", "-1.16 | -3.66 | 0.626 | –", "-0.61 | -1.92 | 0.160 | (0.601)", "0.00 | 0.00 | 0.000 | 0.270", "0.25 | 0.79 | 0.024 | 0.157", "0.50 | 1.58 | 0.093 | 0.072", "0.75 | 2.37 | 0.204 | 0.018", "1.00 | 3.15 | 0.353 | 0.000", "1.70 | 5.35 | 0.968 | 0.161", "2.32 | 7.31 | 1.795 | 0.645", "2.86 | 9.04 | (2.816) | 1.442", "3.39 | 10.71 | (4.143) | 2.636"]}, "host_crystal": {"primitive_cell_Å": ["2.8340 -2.8341 0.0000", "-2.8340 0.0000 -2.8340", "2.8340 2.8341 0.0000"], "supercell_matrix": [[3, 6, 3], [3, 0, 3], [3, 0, -3]], "nearest_image_Å": 17, "means_over_directions_in_r²SCAN": {"optical_permittivity": 11.67, "static_permittivity": 13.6, "mean_longitudinal_optical_phonon_meV": 36}, "masses_of_one_band_and_valley_in_HSE06": {"electron": {"density_of_states": 0.061, "harmonic_mean": 0.061}, "hole": {"density_of_states": 0.58, "harmonic_mean": 0.13}}}, "notes_on_the_results": {"notes_with_values_in_HSE06_unless_they_name_another_method": ["Te_As–H_i(+1) is never the lowest charge (a negative U), by at least 0.69 eV: +2 and 0 are equal at 0.33 eV from the valence band's edge.", "In the search for starts this pair at +2 and +1 lay above its separated parts at every Fermi level, so there it isn't bound, and would last only while they can't move.", "In this host bonds that should be equal can come out slightly unequal. "]}, "run_times": ["HSE06 relaxation and search for lower electronic states in our DFT code, 3 runs (217 atoms): 49 to 53 s each on one H100.", "HSE06 in our DFT code: both charges' relaxations, the points of both curves, and the searches for lower electronic states (217 atoms): 462 s on one H100.", "HSE06 relaxation of the perfect supercell, and band edges in the primitive cell, in our DFT code (216 atoms): 14 s on one H200.", "HSE06 electron–phonon couplings with the band edges in our DFT code (217 atoms): 593 s on one H100.", "DD-r²SCAN in our DFT code: both charges' relaxations, the points of both curves, and the searches for lower electronic states (217 atoms): 516 s on one H100.", "DD-r²SCAN relaxation of the perfect supercell, and band edges in the primitive cell, in our DFT code (216 atoms): 17 s on one H100.", "HISS in our DFT code: both charges' relaxations, the points of both curves, and the searches for lower electronic states (217 atoms): 492 s on one H100.", "HISS relaxation of the perfect supercell, and band edges in the primitive cell, in our DFT code (216 atoms): 37 s on one H100.", "r²SCAN in our DFT code: both charges' relaxations, the points of both curves, and the searches for lower electronic states (217 atoms): 2,898 s on 32 vCPUs (Intel Xeon 6975P-C).", "r²SCAN relaxation of the perfect supercell, and band edges in the primitive cell, in our DFT code (216 atoms): 69 s on 32 vCPUs (AMD EPYC 9755)."]}